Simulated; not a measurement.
{"formula": "BaY2NiO5", "space_group": "Immm", "property": "effective masses", "method": {"name": "r²SCAN+U without spin–orbit coupling or phonons, as the bare bands' conductivity masses, averaged over each edge's carriers at 300 K", "program": "The DFT code and BoltzTraP2 26.3.1", "known_error": "We have no test on magnets, whose masses depend strongly on the functional and the U."}, "notes": ["A carrier's mass is the harmonic mean over directions.", "The distance to the next band is the least at one k-point, among the states within 0.1 eV of the edge.", "The moments are held in their order, which a real crystal may have lost at 300 K. Another order, even of nearly the same energy, can halve or double a heavy mass.", "These masses can depend strongly on the U, and with the same U two codes differed by a quarter in one of our tests. Real carriers in such a crystal may hop as small polarons, which are left out.", "The remaining notes are on the crystal's structure and ground state.", "A real form can lie above another if it is made at high pressure or temperature. DFT can also misrank two forms, as r²SCAN puts rutile above anatase, and hcp Co above bcc.", "In our tests on oxides of divalent Mn or Ni, the gap in r²SCAN with a U was mostly too narrow, by up to 1.8 eV.", "r²SCAN+U can choose the wrong magnetic order, or give one to a crystal that really has none."], "caution": "The crystal's structure or ground state is in some doubt; see the notes after the results.", "structure": {"cell": {"a": 3.772, "b": 5.761, "c": 11.347}, "sites": [["Ba", "2a", 0, 0, 0], ["Y", "4j", 0.5, 0, 0.297], ["Ni", "2c", 0.5, 0.5, 0], ["O", "2d", 0.5, 0, 0.5], ["O", "8l", 0, 0.2404, 0.3507]], "relaxed_in": "r²SCAN+U (U = 2.4 eV on Ni)", "starting_structure": "a measured one from the Crystallography Open Database"}, "values": {"electron_mass_mₑ": 0.79, "electron_masses_by_direction_mₑ": {"along c": 0.57, "along a": 0.94, "along b": 0.99}, "electron_density_of_states_mass_mₑ": 0.79, "effective_density_of_conduction_states_at_300_K_per_cm3": 1.8e+19, "distance_to_the_next_conduction_band_of_its_spin_eV": 0.72, "hole_mass_mₑ": 1.6, "hole_masses_by_direction_mₑ": {"along a": 0.7, "along c": 3.0, "along b": 8.5}, "hole_density_of_states_mass_mₑ": 2.5, "effective_density_of_valence_states_at_300_K_per_cm3": 1e+20, "distance_to_the_next_valence_band_of_its_spin_eV": 0.35}, "ground_state": {"method": "r²SCAN+U", "program": "dft", "energy_above_hull_meV_per_atom": 9, "magnetic_order": "antiferromagnetic"}, "notes_on_the_results": {"notes": ["The magnetic cell is twice as large as the crystal's primitive cell. That folds the bands, so the next band can be the same one, brought from another wavevector.", "The remaining notes are on the crystal's structure and ground state.", "The crystal lies 9 meV per atom above another structure of this formula, one built by analogy with a form of BaY₂CoO₅, in space group Pnma."]}, "run_times": {"this_property": ["r²SCAN+U single point with band energies, 5 runs (18 atoms, 200 k-points, spin-polarised): from 33 s (bands at 72 k-points) to 1.7 min (bands at 320 k-points) on 16 vCPUs (AMD EPYC), summing to 5.5 min.", "BoltzTraP2, band interpolation and Boltzmann transport (18 atoms, 6 bands, 576 irreducible k-points): 7 s on 4 vCPUs (Intel Xeon).", "Together these used 88 vCPU-minutes."]}}